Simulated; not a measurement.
{"formula": "FePO4", "space_group": "Pnma", "property": "effective masses", "method": {"name": "r²SCAN+U without spin–orbit coupling or phonons, as the bare bands' conductivity masses, averaged over each edge's carriers at 300 K", "program": "The DFT code and BoltzTraP2 26.3.1"}, "notes": ["A carrier's mass is the harmonic mean over directions.", "The distance to the next band is the least at one k-point, among the states within 0.1 eV of the edge.", "The moments are held in their order, which a real crystal may have lost at 300 K. Another order, even of nearly the same energy, can halve or double a heavy mass.", "Values are capped at 50 mₑ. A heavier mass is only rough, and the interpolation's noise can make it far too light.", "These masses can depend strongly on the U, and with the same U two codes differed by a quarter in one of our tests. Real carriers in such a crystal may hop as small polarons, which are left out.", "Coordinates of k are in the reciprocal axes of the conventional cell.", "The remaining notes are on the crystal's structure and ground state.", "In our tests on oxides, the gap in r²SCAN with a U missed measured ones by 0.5 eV on average, and was about as often too wide as too narrow.", "r²SCAN+U can choose the wrong magnetic order, or give one to a crystal that really has none."], "caution": "Some of these results are doubtful; see the notes after them.", "structure": {"cell": {"a": 9.852, "b": 5.815, "c": 4.807}, "sites": [["Fe", "4c", 0.2258, 0.25, 0.0437], ["P", "4c", 0.4055, 0.25, 0.5964], ["O", "4c", 0.0561, 0.25, 0.8407], ["O", "4c", 0.3811, 0.25, 0.2858], ["O", "8d", 0.1692, 0.5452, 0.2435]], "relaxed_in": "r²SCAN+U (U = 2.5 eV on Fe)", "starting_structure": "a measured one from the Crystallography Open Database"}, "values": {"electron_mass_mₑ": 18, "electron_masses_by_direction_mₑ": {"along b": 9.6, "along a": 29, "along c": 38}, "electron_density_of_states_mass_mₑ": 23, "effective_density_of_conduction_states_at_300_K_per_cm3": 2.8e+21, "conduction_bottom_at": "zone-boundary point k = (0, 0, 0.5)", "distance_to_the_next_conduction_band_of_its_spin_eV": 0.0, "hole_mass_mₑ": 5.1, "hole_masses_by_direction_mₑ": {"along a": 3.4, "along b": 3.5, "along c": "over 50"}, "hole_density_of_states_mass_mₑ": 7.8, "effective_density_of_valence_states_at_300_K_per_cm3": 5.5e+20, "valence_top_at": "zone-boundary point k = (0, 0.5, 0)", "distance_to_the_next_valence_band_of_its_spin_eV": 0.03}, "ground_state": {"method": "r²SCAN+U", "program": "dft", "energy_above_hull_meV_per_atom": 0, "magnetic_order": "antiferromagnetic"}, "notes_on_the_results": {"notes": ["Holes, whose edge lies at the zone-boundary point k = (0, 0.5, 0): 3.37 mₑ along a, 3.45 along b and 170 along c, with a harmonic mean of 5.07. Their density-of-states mass, with all bands and valleys, is 7.79 mₑ. At the edge's own wavevector, the next band of its spin lies 0.34 eV lower. Among the states within 0.1 eV of the edge, that vertical distance falls to about 0.03 eV."], "on_the_method": {"known_error": "We have no test on magnets or on bands as narrow as its electrons' and holes', whose masses depend strongly on the functional and the U, and whose real carriers often hop as small polarons."}}, "run_times": {"this_property": ["r²SCAN+U single point with band energies, 7 runs (24 atoms, 144 k-points, spin-polarised): from 23 s (bands at 1 k-point) to 2.2 min (bands at 320 k-points) on 16 vCPUs (AMD EPYC), summing to 7.5 min.", "BoltzTraP2, band interpolation and Boltzmann transport (24 atoms, 28 bands, 537 irreducible k-points): 28 s on 4 vCPUs (AMD EPYC).", "Together these used 2.0 vCPU-hours."]}}